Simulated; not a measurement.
{"material": "amorphous Zr₇₀Sr₃₀ oxynitride with 20% N", "family": "amorphous high-κ oxides", "design": {"base": "Zr", "second": "Sr", "second_percent": 30, "third": null, "third_percent": 0, "fourth": null, "fourth_percent": 0, "nitrogen": 20}, "nominal_atomic_percent": {"N": 12.14, "O": 48.57, "Sr": 11.79, "Zr": 27.5}, "method": "One cell of this glass, which learned potentials quenched from the melt and DFT then relaxed. One cell's values scatter about the glass's. Springs kept the hot anions from pairing. So fast a quench leaves more disorder than a real glass has, and the composition may really crystallise or unmix. VASP then calculated the cells in r²SCAN+rVV10 at one k-point, without spin. A cell counts as relaxed if no force is over 0.15 eV/Å. A learned potential proposes how the ions follow a strain or a field, and directions in which it slides are pinned. That can leave one cell's modulus a fifth too high. The moduli are Voigt's averages, an upper bound. Neighbours are counted within 1.32 times the cation's usual distance to its three nearest anions, and their means are over the cations. The mean bond length averages each kind of bond's median. The formation energy is from the elements' crystals and molecules, whose runs had their own cutoff and k-meshes, with no correction. The electrons' responses are plain r²SCAN's. The spectrum is of independent electrons on a finer mesh, with the empty bands raised by HSE06's shift. Tauc's line is fitted where α is 30,000 to 200,000 per cm, and no gap is given where it ends well below the cells' lowest transitions. The index is at 633 nm, from ε∞ in a finite field, with that spectrum's dispersion.", "check_against_measurements": {"summary": "Against measurements on dense films and bulk glasses of oxides and oxynitrides, this method's mean error, and its root-mean-square error in a change, were: density 1% low and 5% (45 cases); Young's modulus 18% low and 21% (29 cases); index 1% high and 3% (34 cases); dielectric constant κ 3% low and 37% (76 cases); Tauc gap 13% low and 23% (31 cases, and 1 with no value). Over amorphous materials of all sorts, they were 1% high and 2% for 50 bond lengths, and 1% high and 13% for 53 coordination numbers. No formation energy or thermal conductivity was compared.", "properties": {"density": {"bar": "met", "least_change_taken_as_resolved": "12%"}, "Young's modulus": {"bar": "missed, with an error in a change of 21% (23% among films), against a bar of 11% and 64% for predicting no change", "least_change_taken_as_resolved": "26%"}, "refractive index": {"bar": "missed, with an error in a change of 4.1% among films, against a bar of 3.5% and 19% for predicting no change", "least_change_taken_as_resolved": "7%"}, "dielectric constant κ": {"bar": "missed, with an error in a change of 37% (45% among films), against a bar of 15% and 90% for predicting no change", "least_change_taken_as_resolved": "57%"}, "Tauc gap": {"bar": "missed, with an error in a change of 23%, against a bar of 9% and 39% for predicting no change", "least_change_taken_as_resolved": "26%"}, "mean bond length": {"bar": "missed, with an error in a change of 2.7% among films, against a bar of 2% and 22% for predicting no change", "least_change_taken_as_resolved": "4%"}, "mean coordination number": {"bar": "missed, with an error in a change of 13% (15% among films), against a bar of 10% and 69% for predicting no change", "least_change_taken_as_resolved": "17%"}}}, "known_limit": "In the comparison with measurements, five of nine films with much La or Zr had a calculated κ of 1.6 to 1.8 times the measured one, though two of LaLuO₃ had a third too little. So a rise in κ that comes from adding either may not be real.", "atoms_in_the_cell": {"N": 12, "O": 50, "Sr": 12, "Zr": 28}, "density_g_per_cm3": 5.114, "youngs_modulus_gpa": 105.69, "mean_coordination": 5.975, "mean_bond_length_angstrom": 2.276, "formation_energy_ev_per_atom": -3.149, "static_dielectric_constant": 19.182, "refractive_index": 2.176, "tauc_gap_ev": 3.946, "bulk_modulus_gpa": 94.804, "shear_modulus_gpa": 40.211, "electronic_dielectric_constant": 4.509, "hse06_gap_between_levels_at_gamma_ev": 3.913, "failures": [], "structure_from_the_learned_potential": {"cubic_cell_side_angstrom": 11.433, "positions_angstrom": {"N": [[6.671, 6.721, 9.052], [7.2, 10.705, 6.014], [3.812, 8.619, 9.142], [0.05, 10.588, 0.954], [11.071, 8.809, 7.144], [8.96, 8.571, 1.028], [6.104, 5.633, 0.546], [1.032, 10.975, 4.615], [6.577, 7.819, 2.911], [3.633, 5.355, 9.848], [3.886, 5.895, 2.534], [6.343, 8.692, 0.184]], "O": [[0.783, 5.396, 2.77], [2.606, 11.154, 10.818], [0.981, 6.185, 10.983], [7.145, 7.321, 5.574], [8.46, 11.383, 1.061], [10.228, 6.087, 8.814], [9.4, 8.634, 9.79], [8.392, 9.778, 3.81], [8.953, 4.878, 4.828], [1.131, 8.962, 10.104], [3.006, 10.629, 2.316], [10.204, 0.572, 3.478], [5.522, 0.185, 11.299], [2.99, 8.382, 4.479], [1.453, 6.382, 5.17], [8.831, 5.701, 11.01], [2.317, 9.738, 6.83], [7.63, 1.383, 3.425], [8.804, 3.571, 8.423], [0.093, 2.067, 1.662], [6.087, 3.305, 9.371], [9.003, 5.886, 2.116], [10.03, 0.131, 6.321], [6.591, 2.957, 1.145], [3.979, 6.786, 6.853], [6.296, 9.677, 8.803], [10.179, 7.079, 4.182], [5.752, 10.312, 3.232], [0.095, 2.964, 4.589], [7.079, 0.859, 8.277], [2.764, 1.585, 3.711], [8.969, 3.369, 2.691], [6.804, 4.974, 3.202], [3.564, 8.276, 0.391], [5.079, 9.247, 6.351], [1.25, 8.215, 2.156], [5.281, 3.024, 3.804], [9.281, 3.098, 0.027], [5.258, 1.919, 6.819], [0.992, 0.222, 8.242], [3.751, 3.026, 0.953], [0.296, 3.4, 9.555], [4.124, 0.167, 5.517], [3.207, 3.831, 5.966], [6.68, 4.219, 6.13], [8.272, 2.156, 5.888], [9.665, 0.143, 9.966], [11.139, 4.799, 6.549], [1.603, 6.979, 8.271], [4.148, 11.354, 8.718]], "Sr": [[8.673, 10.331, 8.061], [1.607, 4.154, 0.816], [10.517, 2.5, 6.875], [5.022, 5.597, 5.06], [5.058, 0.893, 2.191], [7.594, 1.427, 10.586], [4.179, 1.846, 10.21], [10.772, 9.448, 3.35], [1.865, 4.628, 7.804], [8.531, 5.895, 7.067], [10.852, 6.877, 1.194], [0.343, 1.138, 10.534]], "Zr": [[3.999, 2.287, 5.2], [6.457, 9.19, 4.8], [7.888, 7.536, 10.716], [2.962, 10.452, 4.33], [2.291, 7.738, 6.449], [8.04, 4.485, 1.137], [11.207, 7.835, 8.856], [7.55, 3.337, 4.287], [8.216, 6.626, 3.761], [5.055, 4.153, 1.93], [0.746, 1.453, 3.541], [9.994, 4.352, 9.811], [6.974, 2.76, 7.536], [2.439, 10.28, 8.904], [5.084, 9.85, 10.482], [11.07, 5.151, 4.65], [5.32, 7.964, 7.95], [7.396, 9.567, 1.9], [0.367, 10.62, 6.573], [2.626, 7.081, 10.221], [1.909, 9.803, 0.854], [8.521, 0.248, 4.877], [9.449, 1.604, 1.958], [5.615, 5.187, 9.976], [5.542, 11.261, 7.147], [5.216, 7.29, 1.481], [9.825, 10.145, 11.387], [2.175, 6.816, 3.25]]}}, "structure_relaxed_by_dft": {"cubic_cell_side_angstrom": 11.409, "positions_angstrom": {"N": [[6.619, 6.705, 9.002], [7.191, 10.693, 6.006], [3.761, 8.591, 9.131], [0.056, 10.591, 0.99], [11.343, 8.679, 7.086], [8.946, 8.553, 0.987], [6.097, 5.632, 0.543], [1.073, 10.994, 4.623], [6.594, 7.8, 2.899], [3.599, 5.319, 9.914], [3.885, 5.881, 2.523], [6.332, 8.684, 0.18]], "O": [[0.766, 5.344, 2.737], [2.631, 11.09, 10.802], [0.88, 6.203, 10.879], [7.116, 7.304, 5.566], [8.468, 11.361, 1.046], [10.167, 6.066, 8.785], [9.391, 8.626, 9.716], [8.382, 9.774, 3.786], [8.926, 4.876, 4.824], [1.094, 8.951, 10.104], [2.964, 10.613, 2.391], [10.196, 0.587, 3.47], [5.503, 0.196, 11.281], [2.93, 8.3, 4.491], [1.406, 6.319, 5.152], [8.792, 5.686, 10.974], [2.406, 9.777, 6.734], [7.595, 1.384, 3.406], [8.792, 3.528, 8.416], [0.116, 2.086, 1.637], [6.087, 3.31, 9.363], [9.0, 5.87, 2.107], [10.01, 0.053, 6.308], [6.572, 2.95, 1.137], [3.885, 6.804, 6.854], [6.248, 9.653, 8.767], [10.173, 7.077, 4.143], [5.723, 10.252, 3.188], [0.08, 2.949, 4.588], [7.057, 0.851, 8.275], [2.765, 1.737, 3.677], [8.965, 3.369, 2.702], [6.801, 4.965, 3.17], [3.563, 8.284, 0.398], [5.05, 9.251, 6.269], [1.246, 8.168, 2.125], [5.287, 3.042, 3.799], [9.268, 3.088, 0.043], [5.18, 1.933, 6.898], [1.01, 0.26, 8.2], [3.736, 3.007, 0.929], [0.322, 3.39, 9.59], [4.206, 0.215, 5.423], [3.212, 3.869, 5.983], [6.64, 4.198, 6.114], [8.275, 2.15, 5.879], [9.677, 0.167, 9.938], [11.104, 4.755, 6.563], [1.626, 6.905, 8.309], [4.124, 11.305, 8.706]], "Sr": [[8.621, 10.355, 8.062], [1.584, 4.119, 0.768], [10.517, 2.452, 6.886], [4.98, 5.628, 5.076], [4.98, 0.89, 2.206], [7.566, 1.444, 10.581], [4.17, 1.861, 10.142], [10.765, 9.445, 3.347], [1.884, 4.599, 7.826], [8.484, 5.841, 7.053], [10.821, 6.855, 1.199], [0.39, 1.136, 10.539]], "Zr": [[4.002, 2.326, 5.195], [6.472, 9.164, 4.772], [7.875, 7.536, 10.668], [3.004, 10.353, 4.432], [2.111, 7.736, 6.451], [8.017, 4.484, 1.14], [11.22, 7.754, 8.874], [7.526, 3.337, 4.271], [8.21, 6.61, 3.75], [5.032, 4.135, 1.922], [0.778, 1.468, 3.512], [9.976, 4.332, 9.802], [6.952, 2.746, 7.521], [2.418, 10.236, 8.882], [5.047, 9.841, 10.459], [11.046, 5.101, 4.647], [5.259, 7.946, 7.885], [7.373, 9.572, 1.867], [0.41, 10.611, 6.549], [2.622, 7.055, 10.239], [1.922, 9.788, 0.903], [8.507, 0.261, 4.848], [9.448, 1.624, 1.94], [5.593, 5.18, 9.96], [5.517, 11.247, 7.121], [5.208, 7.278, 1.483], [9.841, 10.126, 11.348], [2.145, 6.758, 3.243]]}}, "run_times": ["melt and quench on the learned potential PET-MAD-S 1.6 (with VASP's single points, to correct its pressure), 6 runs (97 to 102 atoms): 6,695 to 14,755 s each on 4 vCPUs (AMD EPYC).", "r²SCAN+rVV10 relaxation in VASP, 6 runs (97 to 102 atoms): 287 to 1,631 s each on 16 vCPUs (AMD EPYC, Intel Xeon).", "r²SCAN response to a field in VASP, 4 runs (97 to 102 atoms): 1,456 to 3,047 s each on 16 vCPUs (AMD EPYC, Intel Xeon).", "r²SCAN+rVV10 force constants in VASP, 4 runs (97 to 102 atoms): 453 to 1,046 s each on 16 vCPUs (AMD EPYC, Intel Xeon).", "r²SCAN+rVV10 elastic constants in VASP, 6 runs (97 to 102 atoms): 936 to 1,121 s each on 16 vCPUs (AMD EPYC, Intel Xeon).", "HSE06 levels in VASP, 4 runs (97 to 102 atoms): 264 to 392 s each on 16 vCPUs (AMD EPYC, Intel Xeon).", "r²SCAN optical spectrum in VASP, 4 runs (97 to 102 atoms): 677 to 1,105 s each on 16 vCPUs (AMD EPYC, Intel Xeon)."]}